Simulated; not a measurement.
{"formula": "ZrMoMn", "space_group": "Imma", "property": "a calculation that gave no result", "of": {"calculation": "magnetocrystalline anisotropy", "settings": {"functional": "r2SCAN", "self-consistent": false}}, "method": {"name": "magnetocrystalline anisotropy, for the crystal as relaxed in r²SCAN", "program": "dft"}, "notes": ["The remaining notes are on the crystal's structure and ground state.", "r²SCAN can give a metal moments that are too large, or that the real one lacks, and can choose the wrong order."], "structure": {"cell": {"a": 5.122, "b": 5.32, "c": 7.461}, "sites": [["Zr", "4e", 0, 0.25, 0.6257], ["Mo", "4c", 0.25, 0.25, 0.25], ["Mn", "4a", 0, 0, 0]], "relaxed_in": "r²SCAN", "starting_structure": "a calculated one, made by putting other elements into a structure from the Materials Project or the Crystallography Open Database and relaxing it with the learned potential PET-OMat"}, "ground_state": {"method": "r²SCAN", "program": "dft", "energy_above_hull_meV_per_atom": 41, "magnetic_order": "antiferromagnetic"}, "notes_on_the_results": {"notes": ["The anisotropy is not settled, since the spins' response to spin–orbit coupling comes out unstable. An unstable response may be the method's fault, or the calculated collinear order may be no minimum."]}, "run_times": {"this_calculation": ["r²SCAN single point with force-theorem magnetic anisotropy, stopped by an error, 3 runs (12 atoms, 192 k-points, spin-polarised): 25 to 71 s each on 16 vCPUs (AMD EPYC), summing to 2.3 min."]}}